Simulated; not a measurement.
{"film": "amorphous InGaZnO₄ (cooled at 270 K/ps)", "defect": "an oxygen vacancy", "method": "Plane-wave PAW DFT in VASP 6.6.1, with the potentials In_d, Ga_d_GW, Zn, O and H, at 450 eV, in a periodic amorphous cell of about 72 metal atoms, made self-consistent at the one k-point (¼, ¼, ¼). Each run begins with a rough one in PBEsol, which in a charged cell gives a BRMIX warning, as it starts from neutral atoms. Every run is a single point at a structure that r²SCAN relaxed in our DFT code, in a cell that a learned potential had quenched. A defect's structure is a minimum from a search about one site. It needn't be the lowest there, nor its charge the stable one. The cell has one defect for about 100 O, and a uniform background cancels any charge. Its O are matched to the perfect film's by the least movement, which also names any vacant site, and a distance from the defect is from the nearest of that site and its H. r²SCAN and LAK are meta-GGAs, and HSE06 is a screened hybrid. A quadrupole coupling, as NMR sees it, is C_Q = eQV_zz/h, where V_zz is the largest principal value in size of the electric field gradient at the nucleus, with the atoms at rest and no spin. η is that tensor's asymmetry, from 0 to 1, and near 1 the sign of C_Q means little. Q is 2.85783 for ²H, −25.58 for ¹⁷O, 772 for ¹¹⁵In, 107 for ⁷¹Ga and 122 for ⁶⁷Zn, in mb (Pyykkö, Mol. Phys. 116, 1328, 2018), the last good to 8%. The cores are frozen, so their polarisation is left out. The atoms described are any H, any hydroxyl's O, the nearest metal to any H on metal and, where electrons are trapped, the nearby metal or pair of metals whose spheres gain most s electrons in r²SCAN. Beside an H, those must also match the metals that hold the electrons in our DFT code. If that leaves no O or no metal, the most changed one is added, which is that within 4 Å whose 1s level the defect moves most, up or down. In, Ga and Zn count as bonded to O within 2.65, 2.35 and 2.5 Å, and to H within 2.45, 2.2 and 2.25, and H to O within 1.3.", "film's_making": "The film is modelled by 8 cubic, periodic and stoichiometric cells of 168 atoms, with no surface and no hydrogen of their own. A learned potential cooled each from a melt, at 270 K/ps from 1,900 to 700 K, at no pressure. r²SCAN relaxed the cells to zero pressure, though a cube keeps a shear stress of about 1 GPa, and aged them: it put a vacancy (neutral, and +2) or a proton at each O, or a hydride beside each metal atom, relaxed, undid that and relaxed again, and kept any form that was over 0.04 eV lower with no O–O or metal–metal bond. A wider search can still find lower ones. A sputtered or ALD film isn't made so, and its structure may differ.", "known_errors": "Against PySCF's r²SCAN with all electrons in 11 small molecules, the gradients at In, Ga and Zn were on average 10 to 12% too small with the usual potentials, and 2 to 4% with semicore ones, which free the next s and p shells. With either they were about 4% too small at O, and 3% too large at H. In four cells of amorphous InGaZnO₄, semicore potentials raised In's by 10%, Ga's by 9% and Zn's by 4%. No value here is corrected for that. In five defects' cells with the usual potentials, a cutoff of 600 eV or four k-points moved an element's in r²SCAN by under 1% on average. No larger cell was tried, and no second code has repeated a film.", "lab_check": "Against seven measured couplings of Zn, Ga and O in crystalline oxides and hydroxides, r²SCAN's median miss was 20%, which misses our bar of 15%, LAK's 20% and HSE06's 18%. r²SCAN's were 20 to 26% too small at three Ga, 43% at the one Zn, and up to 17% too large at three O. With semicore potentials, which we tried afterwards, its median miss was 18%. We found none at In or H, or in a film.", "series": "Quadrupole couplings: oxygen vacancies in amorphous InGaZnO₄ (cooled at 270 K/ps)", "cell": {"name": "cell 6, site 80", "atoms_with_no_defect": "In24 Ga24 Zn24 O96", "side_Å": 12.91, "film's_density_g/cm³": 5.75}, "charge": "0", "metals_about_the_vacant_site_in_the_perfect_film": "In2Zn", "atoms_within_4_Å_of_the_defect_or_described_below,_by_their_numbers_in_this_cell,_xyz_in_Å": "the vacant site: 0.00 0.00 0.00; Zn 48: -1.14 -1.07 0.76; In 11: -0.32 1.70 0.28; In 5: -0.82 -0.31 -2.12; O 156: 1.33 1.67 1.72; O 119: -1.62 1.61 -1.57; O 87: -2.44 -1.08 -0.91; O 107: -0.59 -2.93 0.37; O 86: 0.85 0.79 -2.79; O 77: 0.63 -1.17 2.77; Ga 42: 0.67 0.64 3.05; Ga 45: 1.99 1.80 -1.81; O 159: 3.13 0.93 -0.58; O 155: 1.15 3.02 -0.80; O 140: -0.02 -2.20 -2.59; O 129: -2.53 -1.22 2.12; O 123: 2.68 -2.25 -0.88; Zn 70: -3.42 0.59 -1.32; Ga 31: 3.08 1.72 1.17; O 164: -1.32 3.33 1.04; Zn 52: 1.95 -1.94 -2.70; O 132: -0.99 1.40 3.47; In 18: 3.84 -1.03 0.28", "about_this_form": ["In r²SCAN this form's highest filled level lies 0.3 to 0.7 eV under the conduction edge. "], "nuclei": [{"nucleus": "¹⁷O of atom 87", "is": "the most changed O within 4 Å", "neighbours_(and_how_many_O_each_metal_has)": "Zn at 1.98 Å (4 O), Zn at 2.11 Å (3 O), In at 2.13 Å (6 O), In at 2.16 Å (5 O)", "from_the_defect_Å": 2.82, "in_the_perfect_film": "Zn at 1.96 Å (4 O), In at 2.10 Å (6 O), Zn at 2.14 Å (4 O), In at 2.20 Å (6 O)", "moved_from_there_Å": 0.04, "in_the_perfect_film_in_r²SCAN": {"C_Q_MHz": 3.43, "η": 0.75}, "C_Q_MHz": {"r²SCAN": 3.11, "LAK": 2.94, "HSE06": 3.28}, "η": {"r²SCAN": 0.71, "LAK": 0.67, "HSE06": 0.77}}, {"nucleus": "¹¹⁵In of atom 11", "is": "a metal with a share of the trapped electrons", "neighbours": "O at 2.05, 2.19, 2.25 and 2.27 Å; nearest metal Zn at 2.93 Å", "from_the_defect_Å": 1.76, "in_the_perfect_film": "O at 2.02, 2.06, 2.13, 2.17 and 2.23 Å; nearest metal Ga at 3.05 Å", "moved_from_there_Å": 0.36, "s_electrons_gained_in_r²SCAN": 0.1, "in_the_perfect_film_in_r²SCAN": {"C_Q_MHz": -283, "η": 0.44}, "C_Q_MHz": {"r²SCAN": -270, "LAK": -281, "HSE06": -296}, "η": {"r²SCAN": 0.7, "LAK": 0.66, "HSE06": 0.67}}], "other_atoms_within_4_Å": {"columns": "the atom (and its neighbours), its distance from the defect in Å, C_Q in MHz in the perfect film in r²SCAN, the same here in r²SCAN, LAK and HSE06, and η here in r²SCAN", "rows": ["Zn 48 (3 O, was 4 O) 1.74 23.6 11.9 12.6 12.9 0.25", "In 5 (5 O, was 6 O) 2.29 -106 198 193 208 0.43", "O 156 (InGa2) 2.75 4.79 4.52 4.16 4.79 0.91", "O 119 (In2GaZn) 2.77 2.99 -2.85 -2.78 -3.00 0.46", "O 107 (In2Zn) 3.01 5.64 6.05 5.58 6.35 0.57", "O 86 (In2Ga) 3.02 4.77 5.02 4.66 5.22 0.35", "O 77 (Ga2) 3.07 4.62 4.67 4.39 4.90 0.81", "Ga 42 (4 O) 3.19 -19.2 -14.5 -14.6 -15.3 0.76", "Ga 45 (4 O) 3.24 21.0 21.7 21.6 22.7 0.82", "O 159 (In2Ga2) 3.32 3.53 3.33 3.05 3.53 0.50", "O 155 (InGaZn) 3.32 4.36 4.59 4.33 4.72 0.05", "O 140 (In2Zn2) 3.40 -2.62 2.71 2.53 2.85 0.78", "O 129 (InGaZn) 3.52 5.43 5.39 5.03 5.59 0.42", "O 123 (InGaZn) 3.60 5.24 5.14 4.76 5.37 0.23", "Zn 70 (4 O) 3.71 24.9 24.3 24.7 24.6 0.42", "Ga 31 (4 O) 3.72 18.4 19.8 19.9 20.6 0.57", "O 164 (In2Zn) 3.73 3.60 3.59 3.23 3.82 0.59", "Zn 52 (5 O) 3.85 33.4 34.4 35.3 34.5 0.28", "O 132 (Ga2Zn) 3.87 5.52 5.70 5.35 5.89 0.32", "In 18 (5 O) 3.99 214 202 199 215 0.69"]}, "run_times": ["r²SCAN ground state, with core levels and field gradients, in VASP, 2 runs (167 to 168 atoms): 670 to 798 s each on 16 vCPUs (AMD EPYC, Intel Xeon).", "LAK ground state, with core levels and field gradients, in VASP (167 atoms): 798 s on 16 vCPUs (AMD EPYC).", "HSE06 ground state, with core levels and field gradients, in VASP (167 atoms): 3,115 s on 16 vCPUs (AMD EPYC)."]}